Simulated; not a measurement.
{"formula": "Rb2UO4", "space_group": "I4/mmm", "property": "large polarons", "method": {"name": "r²SCAN, by Fröhlich's model and Feynman's solution of it, from the band masses, the Born charges and the vibrations at Γ", "program": "dft", "known_error": "In our tests on six simple semiconductors and halides, the electrons' coupling lay within 20% of the value that follows from measurements in five (listed by Devreese, arXiv:cond-mat/0004497) and was half of it in CuCl (whose measured phonon we took from memory), and holes, edges of d or f bands and compounds of Pb, Bi or Po weren't tested."}, "notes": ["Spin–orbit coupling is left out. Where an edge is made of the levels of U, other than s levels, it can change that carrier's mass severalfold, and the other values change with the mass.", "Masses are in electron masses, at the polar phonons' energy from each band edge, and α is the Fröhlich coupling. The model leaves out short-range forces, which can trap a carrier whatever its α.", "Here k is in the reciprocal vectors of the cell that is given.", "The remaining notes are on the crystal's structure and ground state.", "Where empty 5f levels set the gap, that in r²SCAN can be far narrower than a hybrid functional's, and we haven't tested it against measurement.", "With spin–orbit coupling a gap in r²SCAN is usually too narrow, so it needn't be nearer the real one than the gap without."], "caution": "Some of these results are doubtful; see the notes after them.", "values": {"electron_frohlich_coupling": null, "electron_polaron_binding_meV": null, "electron_polaron_mass_m_e": null, "hole_frohlich_coupling": 5.07, "hole_polaron_binding_meV": 322, "hole_polaron_mass_m_e": 12, "mean_longitudinal_polar_phonon_meV": 59}, "structure": {"cell": {"a": 4.363, "c": 13.939}, "sites": [["Rb", "4e", 0, 0, 0.3468], ["U", "2a", 0, 0, 0], ["O", "4c", 0, 0.5, 0], ["O", "4e", 0, 0, 0.1384]], "relaxed_in": "r²SCAN", "starting_structure": "a calculated one from the Materials Project"}, "ground_state": {"method": "r²SCAN", "program": "dft", "energy_above_hull_meV_per_atom": 0, "magnetic_order": "none"}, "notes_on_the_results": {"notes": ["ε∞ is 3.62 and ε₀ is 11.3, and 1/ε∞ − 1/ε₀, as a mean over directions, is 0.185. The longitudinal polar modes that screen most lie between 16 and 92 meV. One mean stands for them only roughly.", "Electrons, at the zone-boundary point k = (0.5, 0.5, 0): their bands are flat in some direction, so they have no mass, and the model doesn't apply.", "Holes, at the zone-boundary point k = (0, 0, 1): the conductivity mass is 3.0, and α uses ⟨√m⟩² = 3.0. Summed over the polar modes, α is 5.07, and with a mean phonon of 59 meV the length √(ħ/2mω) is 4.7 Å. The polaron is bound by 322 meV, and its mass is 12. So heavy a carrier, with so short a length, may really be a small polaron, which this model doesn't describe.", "The remaining notes are on the crystal's structure and ground state.", "Learned potentials relaxed some other structures of this formula and put them higher, and DFT didn't calculate them, so one may still be lower."]}, "run_times": {"this_property": ["r²SCAN DFPT Γ-point phonons, permittivity and Born charges with their ground state (7 atoms, 147 k-points, 256-point k-mesh for the field's response in a reduced basis, 448-point k-mesh for the sum of the electric susceptibility): 2.5 min on 16 vCPUs (AMD EPYC).", "r²SCAN single point with band energies, 2 runs (7 atoms, 64 k-points): 10 s (bands at 42 k-points) and 11 s (bands at 49 k-points) on 4 vCPUs (AMD EPYC).", "Together these used 42 vCPU-minutes."]}}